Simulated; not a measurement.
{"formula": "C12H13N3S", "space_group": "P-1", "property": "spin–orbit splittings at the band edges", "method": {"name": "r²SCAN with spin–orbit coupling", "program": "dft", "known_error": "In our tests on 11 semiconductors with no atom heavier than tellurium, r²SCAN's split-off energies were typically 5% under the measured ones (in Carrier and Wei, arXiv:cond-mat/0403409), while its gaps are usually too narrow, and its spin splittings have had only one test against measurement (Sakano et al., arXiv:1205.3005)."}, "notes": ["The bands, and so the gap, were made self-consistent with spin–orbit coupling, with no atom moved.", "The crystal has an inversion, which with time reversal keeps every level twofold, so no band's spins are split.", "Coordinates of k are in the reciprocal axes of the conventional cell.", "The remaining notes are on the crystal's structure and ground state.", "In a crystal of molecules, the gap in r²SCAN+rVV10 was typically 35 to 45% narrower than by G₀W₀ in our tests."], "values": {"r²SCAN_gap_without_the_coupling_eV": 2.9, "r²SCAN_gap_with_the_coupling_eV": 2.9, "valence_top_at": "near k = (0.46, 0.21, 0.17)", "conduction_bottom_at": "near k = (0.25, −0.33, 0)", "valence_spin_splitting_meV": 0, "valence_spin_splitting_coefficient_α_eV_Å": 0, "conduction_spin_splitting_meV": 0, "conduction_spin_splitting_coefficient_α_eV_Å": 0}, "structure": {"cell": {"a": 5.941, "b": 7.135, "c": 13.182, "alpha": 100.16, "beta": 92.89, "gamma": 92.93}, "sites": [["C", "2i", 0.0188, 0.2231, 0.3189], ["C", "2i", 0.0314, 0.2355, 0.4295], ["C", "2i", 0.1158, 0.839, 0.9074], ["C", "2i", 0.1179, 0.3389, 0.7782], ["C", "2i", 0.1909, 0.2669, 0.2627], ["C", "2i", 0.2116, 0.2449, 0.5015], ["C", "2i", 0.2223, 0.2527, 0.6913], ["C", "2i", 0.2272, 0.3507, 0.8749], ["C", "2i", 0.4208, 0.3421, 0.3079], ["C", "2i", 0.4311, 0.1754, 0.7002], ["C", "2i", 0.4382, 0.2772, 0.885], ["C", "2i", 0.4614, 0.8112, 0.2025], ["H", "2i", 0.0437, 0.601, 0.2307], ["H", "2i", 0.1457, 0.825, 0.7182], ["H", "2i", 0.1357, 0.8552, 0.9912], ["H", "2i", 0.1521, 0.9773, 0.8854], ["H", "2i", 0.148, 0.4199, 0.9428], ["H", "2i", 0.2323, 0.7367, 0.8724], ["H", "2i", 0.2987, 0.8716, 0.1959], ["H", "2i", 0.3921, 0.2477, 0.4957], ["H", "2i", 0.4066, 0.4571, 0.3737], ["H", "2i", 0.5199, 0.3991, 0.2515], ["H", "2i", 0.4784, 0.7122, 0.039], ["H", "2i", 0.5109, 0.1079, 0.6323], ["H", "2i", 0.4853, 0.7682, 0.6643], ["N", "2i", 0.1118, 0.7582, 0.4203], ["N", "2i", 0.1154, 0.248, 0.5926], ["N", "2i", 0.1628, 0.767, 0.5181], ["S", "2i", 0.1715, 0.2468, 0.1285]], "relaxed_in": "r²SCAN+rVV10", "starting_structure": "a measured one from the Crystallography Open Database"}, "ground_state": {"method": "r²SCAN+rVV10", "program": "dft", "energy_above_hull_meV_per_atom": 236, "magnetic_order": "none"}, "notes_on_the_results": {"notes": ["Without the coupling, neither edge is a threefold level that lies clear of the other bands, so no split-off energy is given."]}, "run_times": {"this_property": ["r²SCAN single point, 2 runs (58 atoms): 5 s (24 k-points) and 32 s (80 k-points) on 16 vCPUs.", "r²SCAN single point with band energies, 2 runs (58 atoms, 24 k-points): 23 s (bands at 48 k-points) and 34 s (bands at 105 k-points) on 16 vCPUs (Intel Xeon).", "r²SCAN+SOC single point with band energies (58 atoms, 24 k-points, with a search for the band edges over many further k-points): 14 s on 16 vCPUs (AMD EPYC).", "Together these used 29 vCPU-minutes."]}}